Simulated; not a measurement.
{"formula": "Sb8Te9", "space_group": "R-3m", "property": "dilute substitutional solute", "of": {"solute": "Mo"}, "method": {"name": "r²SCAN+rVV10 supercell, relaxed in a fixed cell and corrected for its strain", "program": "dft", "known_error": "In pure non-magnetic metals, plain r²SCAN missed 22 measured heats of solution by 0.13 eV on average and up to 0.5, 32 changes of volume by 0.6 Å³ and up to 3.8, with transition metals' the worst, and 18 bindings with a vacancy by 0.07 eV and up to 0.2, and all three heats at saturation were 0.3 to 0.7 eV too high; no compound was checked."}, "notes": ["One atom of Mo took the place of one of Sb or Te in a supercell of 136 atoms that repeats every 11.4 Å, and the atoms were relaxed in the fixed cell. Each of nine unlike sites was calculated.", "An element's sites are numbered in the order in which the structure lists them.", "The values leave out spin–orbit coupling."], "caution": "Some of these results are doubtful; see the notes after them.", "structure": {"cell": {"a": 4.293, "c": 103.94}, "sites": [["Sb", "6c", 0, 0, 0.1179], ["Sb", "6c", 0, 0, 0.174], ["Sb", "6c", 0, 0, 0.3523], ["Sb", "6c", 0, 0, 0.4133], ["Te", "3a", 0, 0, 0], ["Te", "6c", 0, 0, 0.0637], ["Te", "6c", 0, 0, 0.2343], ["Te", "6c", 0, 0, 0.2981], ["Te", "6c", 0, 0, 0.4676]], "relaxed_in": "r²SCAN+rVV10", "starting_structure": "a measured one from the Crystallography Open Database"}, "values": {"replaces": "Sb", "site": ["Sb", "6c", 0, 0, 0.3523], "heat_of_solution_from_its_element_eV": 0.36, "chemical_potential_of_the_replaced_atom_for_that_heat_from_its_element_eV": -0.02, "heat_of_solution_at_saturation_eV": 0.86, "change_of_volume_Å3_per_solute_atom": -9.5, "solute_moment_μB": 2.1}, "ground_state": {"method": "r²SCAN+rVV10", "program": "dft", "energy_above_hull_meV_per_atom": 0, "magnetic_order": "none"}, "notes_on_the_results": {"notes": ["Its heat of solution on Sb3 is 0.36 eV, counted from bcc Mo (space group Im-3m). That is for the growth of the host that favours the solute most, with a chemical potential, counted from the element at 0 K, of −0.02 eV for Sb, in equilibrium with solid Sb₂Te₃ from the Materials Project. The heat would be 0.37 eV on Sb4, 0.37 eV on Sb1, 1.98 eV on Sb2, 2.24 eV on Te2, 2.43 eV on Te4, 2.53 eV on Te5, 2.99 eV on Te3 and 3.23 eV on Te1, in the growth that favours each. At saturation the heat on Sb3 is 0.86 eV, with chemical potentials, counted from the elements at 0 K, of −0.48 eV for Mo and 0.00 eV for Sb, in equilibrium with elemental Sb and solid MoTe₂ from the Materials Project. The higher the heat at saturation, the less dissolves.", "With the Mo on Sb3, relaxing moves the nearest atoms: 6 Te by 0.23 Å inwards on average. The Mo ends 0.18 Å off the site, and as nearest neighbours has 6 Te at 2.83 to 2.86 Å. By the cell's stress and the host's bulk modulus, each atom of Mo would shrink the crystal by 9.5 Å³, or 29% of a mean atom's volume. The Mo has a moment of 2.15 μB. A real solute's may fluctuate or be screened, which this calculation can't show, and its size and heat depend on it. The cell has a net moment of 3.00 μB, along the solute's.", "On Sb4 the Mo would change the volume by −9.9 Å³, has a moment of 2.14 μB, and has 6 Te at 2.83 to 2.86 Å. On Sb1 it would change the volume by −9.3 Å³, has a moment of 2.15 μB, and has 6 Te at 2.83 to 2.86 Å. On Sb2 it would change the volume by −14.4 Å³, ends 0.59 Å off the site, has a moment of 2.27 μB, and has 3 Sb at 2.85 Å and 3 Te at 2.97 Å. On Te2 it would change the volume by −19.7 Å³, ends 0.88 Å off the site, has a moment of 2.34 μB, and has 3 Sb at 2.89 Å and 3 Te at 2.94 Å.", "With the Mo on Te3 or Te1, a check fails. It seems to shift the Fermi level of so small a supercell, which can make its energy far too high. That bears only on a much dearer site's figure.", "No site between the atoms was calculated. Each cell was relaxed again after the Mo had been pushed 0.3 Å off its place, so that no symmetry could hold it. That lowered the cell's energy by 0.58 eV for the lone Mo on Te1, and the results above are for that form. A lower form may still have been missed. Zero-point motion and the entropy of vibrations are left out.", "Only the neutral solute was calculated. The host's bands only touch or overlap slightly, so the real crystal may have a gap, and a charged solute may then cost less.", "The remaining notes are on the crystal's structure and ground state.", "The ground state's bands, in r²SCAN+rVV10, touch or overlap only slightly, and that functional can close a real gap.", "Spin–orbit coupling takes the ground state's density of states at the Fermi level from 0.01 to 0.03 per eV per atom."]}, "run_times": {"this_property": ["Choice of a supercell: 2 s on 16 vCPUs (AMD EPYC).", "r²SCAN+rVV10 single point (17 atoms, 120 k-points): 12 s on 16 vCPUs (AMD EPYC).", "r²SCAN+rVV10 single point, 22 runs: from 16 s (17 atoms, 120 k-points) to 12 min (136 atoms, 15 k-points, spin-polarised) on 16 vCPUs (AMD EPYC), summing to 1.9 h.", "r²SCAN+rVV10 relaxation in a fixed cell, 37 runs (136 atoms, 4 k-points): from 1.7 min (6 steps) to 39 min (spin-polarised, 24 steps) on 16 vCPUs (AMD EPYC), summing to 4.6 h.", "Together these used 105 vCPU-hours.", "Its runs, timed or not, include those on the perfect crystal, but not any shared ones behind its elements' energies and its competing phases."]}}